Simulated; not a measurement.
{"formula": "LaYS3", "space_group": "Pnma", "property": "phonon spectrum", "method": {"name": "harmonic phonons by finite displacements in r²SCAN", "program": "The DFT code for the forces and phonopy 4.13 for the interpolation, with our own scripts for the force constants and sums", "known_error": "In our tests of r²SCAN on insulators without moments, the highest optical frequency at Γ, without any longitudinal shift, was typically 1.3% from the measured one (91 crystals) and the entropy at 298 K 1.2% (62), with nine in ten within about 6 and 4%, but one soft polar mode was 30% too low."}, "notes": ["The force constants are from frozen waves at 8 distinct wavevectors, on a superlattice that is at least 8 Å across.", "The LO–TO splitting is from Born charges and ε∞ found by perturbation theory with r²SCAN.", "The optical frequencies at Γ are without the shift of the longitudinal modes.", "On a superlattice under 10 Å across the displacements may be off by 5% or more, since it has few of the long waves on which they rest.", "The sums over the modes are given whether or not the crystal survives to each temperature, and leave out anharmonicity and thermal expansion.", "An instability between the calculated wavevectors could be missed, as could a weak one to a uniform strain.", "The Debye temperature is that of a Debye spectrum with the same mean frequency, and can lie far from the usual one, which rests on the sound waves.", "The dispersion's lines are in the reciprocal axes of the conventional cell, and run from Γ up to the wave that doubles the primitive cell. A point with * is interpolated, which is least sure for the lowest branches, and can make a real mode imaginary. At ζ = 0 the longitudinal modes have their shift for that direction. On a superlattice under 10 Å across, a low mode with * can be off by half or more, as one was in our test of HfVGe.", "Wavevectors q are in the reciprocal axes of the conventional cell.", "The remaining notes are on the crystal's structure and ground state.", "The gap in r²SCAN is typically 20 to 30% too narrow, by our tests."], "caution": "The crystal's structure or ground state is in some doubt; see the notes after the results.", "structure": {"cell": {"a": 7.493, "b": 4.056, "c": 15.453}, "sites": [["La", "4c", 0.1425, 0.25, 0.1999], ["Y", "4c", 0.2716, 0.25, 0.9565], ["S", "4c", 0.0127, 0.25, 0.3961], ["S", "4c", 0.1517, 0.25, 0.7851], ["S", "4c", 0.372, 0.25, 0.5599]], "relaxed_in": "r²SCAN", "starting_structure": "a calculated one from the Alexandria database"}, "values": {"has_imaginary_modes": false, "highest_frequency_cm-1": 333, "optical_frequencies_at_gamma_cm-1": [52, 59, 62, 64, 80, 84, 88, 90, 93, 97, 99, 104, 105, 107, 122, 129, 133, 152, 152, 154, 156, 161, 161, 182, 184, 185, 188, 199, 201, 203, 205, 210, 210, 212, 218, 219, 219, 220, 223, 224, 228, 230, 230, 237, 240, 242, 244, 245, 252, 280, 282, 288, 291, 300, 318, 321, 321], "highest_longitudinal_frequency_at_gamma_cm-1": 333, "frequencies_at_zone_boundary_cm-1": {"q = (0, 0, 1/2)": [31, 31, 32, 32, 51, 51, 76, 76, 81, 81, 94, 94, 96, 96, 106, 106, 114, 114, 140, 140, 154, 154, 160, 160, 161, 161, 181, 181, 186, 186, 202, 202, 203, 203, 209, 209, 217, 217, 220, 220, 221, 221, 229, 229, 234, 234, 239, 239, 244, 244, 263, 263, 289, 289, 295, 295, 317, 317, 322, 322], "q = (1/2, 0, 0)": [49, 49, 61, 61, 67, 67, 74, 74, 78, 78, 90, 90, 101, 101, 103, 103, 124, 124, 131, 131, 133, 133, 138, 138, 154, 154, 181, 181, 195, 195, 201, 201, 207, 207, 210, 210, 221, 221, 225, 225, 226, 226, 229, 229, 234, 234, 245, 245, 246, 246, 249, 249, 274, 274, 295, 295, 323, 323, 323, 323], "q = (1/2, 0, 1/2)": [53, 53, 55, 55, 71, 71, 72, 72, 74, 74, 95, 95, 99, 99, 113, 113, 115, 115, 126, 126, 134, 134, 146, 146, 151, 151, 181, 181, 195, 195, 201, 201, 207, 207, 211, 211, 222, 222, 225, 225, 226, 226, 229, 229, 233, 233, 243, 243, 246, 246, 250, 250, 275, 275, 293, 293, 322, 322, 326, 326], "q = (0, 1/2, 0)": [83, 83, 90, 90, 93, 93, 94, 94, 101, 101, 112, 112, 113, 113, 123, 123, 128, 128, 154, 154, 161, 161, 166, 166, 172, 172, 174, 174, 182, 182, 186, 186, 202, 202, 202, 202, 208, 208, 214, 214, 228, 228, 236, 236, 245, 245, 247, 247, 257, 257, 268, 268, 282, 282, 288, 288, 289, 289, 301, 301], "q = (0, 1/2, 1/2)": [83, 83, 90, 90, 93, 93, 96, 96, 99, 99, 112, 112, 116, 116, 121, 121, 127, 127, 154, 154, 161, 161, 167, 167, 172, 172, 176, 176, 178, 178, 188, 188, 200, 200, 202, 202, 211, 211, 213, 213, 227, 227, 235, 235, 246, 246, 251, 251, 252, 252, 269, 269, 284, 284, 287, 287, 289, 289, 301, 301], "q = (1/2, 1/2, 0)": [86, 86, 86, 86, 93, 93, 93, 93, 103, 103, 103, 103, 120, 120, 120, 120, 148, 148, 148, 148, 162, 162, 162, 162, 178, 178, 178, 178, 186, 186, 186, 186, 200, 200, 200, 200, 212, 212, 212, 212, 232, 232, 232, 232, 241, 241, 241, 241, 260, 260, 260, 260, 288, 288, 288, 288, 292, 292, 292, 292], "q = (1/2, 1/2, 1/2)": [87, 87, 87, 87, 93, 93, 93, 93, 102, 102, 102, 102, 120, 120, 120, 120, 148, 148, 148, 148, 162, 162, 162, 162, 178, 178, 178, 178, 186, 186, 186, 186, 201, 201, 201, 201, 213, 213, 213, 213, 232, 232, 232, 232, 241, 241, 241, 241, 262, 262, 262, 262, 287, 287, 287, 287, 293, 293, 293, 293]}, "dispersion_cm-1": {"(ζ, 0, 0)": {"ζ = 0": [0, 0, 0, 52, 59, 62, 64, 82, 84, 88, 90, 93, 97, 99, 104, 105, 107, 122, 129, 134, 152, 152, 156, 161, 161, 164, 182, 184, 188, 195, 201, 203, 205, 210, 210, 212, 218, 219, 219, 220, 223, 224, 228, 230, 230, 237, 240, 242, 244, 245, 246, 269, 280, 282, 288, 291, 317, 321, 321, 328], "ζ = 1/4*": [31, 36, 50, 53, 54, 66, 68, 70, 85, 86, 93, 93, 94, 102, 102, 106, 117, 123, 126, 136, 142, 143, 147, 147, 156, 161, 178, 191, 192, 196, 197, 199, 207, 209, 212, 212, 216, 223, 224, 224, 225, 226, 226, 228, 230, 233, 240, 245, 245, 247, 249, 262, 275, 276, 291, 294, 321, 321, 323, 327], "ζ = 1/2": [49, 49, 61, 61, 67, 67, 74, 74, 78, 78, 90, 90, 101, 101, 103, 103, 124, 124, 131, 131, 133, 133, 138, 138, 154, 154, 181, 181, 195, 195, 201, 201, 207, 207, 210, 210, 221, 221, 225, 225, 226, 226, 229, 229, 234, 234, 245, 245, 246, 246, 249, 249, 274, 274, 295, 295, 323, 323, 323, 323]}, "(0, ζ, 0)": {"ζ = 0": [0, 0, 0, 52, 59, 62, 64, 80, 84, 88, 91, 93, 97, 99, 104, 105, 107, 122, 129, 133, 152, 152, 154, 156, 161, 161, 182, 184, 185, 188, 199, 201, 203, 205, 210, 212, 218, 219, 219, 220, 223, 224, 228, 228, 230, 237, 240, 242, 244, 245, 252, 280, 282, 288, 291, 300, 318, 321, 321, 333], "ζ = 1/4*": [57, 62, 71, 79, 81, 81, 83, 93, 98, 109, 109, 112, 115, 119, 129, 132, 137, 137, 139, 140, 145, 146, 147, 147, 151, 153, 169, 170, 171, 176, 193, 195, 197, 205, 206, 207, 210, 216, 222, 226, 233, 236, 236, 236, 241, 247, 247, 248, 249, 253, 259, 270, 276, 284, 285, 294, 300, 302, 304, 323], "ζ = 1/2": [83, 83, 90, 90, 93, 93, 94, 94, 101, 101, 112, 112, 113, 113, 123, 123, 128, 128, 154, 154, 161, 161, 166, 166, 172, 172, 174, 174, 182, 182, 186, 186, 202, 202, 202, 202, 208, 208, 214, 214, 228, 228, 236, 236, 245, 245, 247, 247, 257, 257, 268, 268, 282, 282, 288, 288, 289, 289, 301, 301]}, "(0, 0, ζ)": {"ζ = 0": [0, 0, 0, 52, 59, 62, 65, 80, 84, 88, 90, 93, 97, 99, 104, 105, 107, 122, 133, 144, 152, 154, 155, 161, 161, 162, 182, 184, 185, 188, 199, 201, 203, 205, 210, 210, 212, 218, 219, 219, 223, 224, 228, 230, 230, 236, 240, 242, 244, 245, 252, 280, 281, 288, 291, 300, 315, 318, 321, 323], "ζ = 1/4*": [16, 16, 26, 45, 47, 69, 72, 72, 83, 87, 87, 94, 97, 99, 105, 107, 107, 120, 136, 143, 152, 155, 157, 161, 161, 162, 181, 183, 186, 187, 200, 202, 203, 204, 210, 210, 214, 219, 219, 220, 222, 223, 229, 230, 231, 237, 238, 241, 245, 245, 255, 272, 288, 289, 290, 299, 316, 318, 321, 323], "ζ = 1/2": [31, 31, 32, 32, 51, 51, 76, 76, 81, 81, 94, 94, 96, 96, 106, 106, 114, 114, 140, 140, 154, 154, 160, 160, 161, 161, 181, 181, 186, 186, 202, 202, 203, 203, 209, 209, 217, 217, 220, 220, 221, 221, 229, 229, 234, 234, 239, 239, 244, 244, 263, 263, 289, 289, 295, 295, 317, 317, 322, 322]}}, "density_of_states": {"bin_width_cm-1": 20, "percent_of_modes": [0, 1, 2, 5, 10, 8, 6, 9, 7, 7, 10, 11, 9, 4, 8, 3, 1]}, "mean_frequency_cm-1": 184, "mean_frequency_by_element_cm-1": {"La": 115, "Y": 140, "S": 221}, "debye_temperature_of_the_mean_frequency_K": 352, "widest_gap_cm-1": 0, "zero_point_energy_meV_per_atom": 34.2, "vibrational_free_energy_meV_per_atom": {"50 K": 34, "100 K": 31, "200 K": 14, "298 K": -14, "600 K": -140, "1000 K": -368}, "vibrational_entropy_J_per_K_mol_atoms": {"50 K": 2.6, "100 K": 9.6, "200 K": 22.3, "298 K": 31.2, "600 K": 48.0, "1000 K": 60.6}, "isochoric_heat_capacity_J_per_K_mol_atoms": {"50 K": 5.9, "100 K": 14.5, "200 K": 21.3, "298 K": 23.2, "600 K": 24.5, "1000 K": 24.8}, "isochoric_specific_heat_at_298_K_J_per_g_K": 0.358, "mean_on_site_force_constant_N_per_m": {"La": 127, "Y": 119, "S": 99}, "rms_displacement_along_one_axis_at_298_K_Å": {"La": 0.081, "Y": 0.086, "S": 0.088}, "rms_displacement_along_one_axis_at_0_K_Å": {"La": 0.035, "Y": 0.04, "S": 0.052}, "rms_displacement_by_axis_at_298_K_Å": {"La": {"a": 0.082, "b": 0.071, "c": 0.089}, "Y": {"a": 0.097, "b": 0.076, "c": 0.083}, "S": {"a": 0.091, "b": 0.084, "c": 0.089}}}, "ground_state": {"method": "r²SCAN", "program": "dft", "energy_above_hull_meV_per_atom": 8, "magnetic_order": "none"}, "notes_on_the_results": {"notes": ["The zone's boundary is listed only where a wave doubles the cell. The softest mode there has 49% of its kinetic energy on La, 26% on S and 25% on Y, and moves the atoms mostly along a.", "The spectrum has no gap wider than 6 cm⁻¹.", "The remaining notes are on the crystal's structure and ground state.", "The crystal lies 8 meV per atom above another structure of this formula, one from the Materials Project in space group P2_1/m."]}, "run_times": {"this_property": ["r²SCAN single point (20 atoms, 64 k-points): 27 s on 4 vCPUs (AMD EPYC).", "r²SCAN single point, 82 runs: from 14 s (20 atoms, 64 k-points) to 60 s (40 atoms, 32 k-points) on 16 vCPUs (AMD EPYC), summing to 42 min.", "r²SCAN DFPT permittivity and Born charges with their ground state (20 atoms, 60 k-points, further k-points of its own for the field's response): 62 s on 16 vCPUs (AMD EPYC).", "phonopy, phonon spectrum and thermal properties from given force constants (20 atoms): 5 s on 4 vCPUs (AMD EPYC).", "phonopy, phonon density of states from given force constants (20 atoms): 2 s on 4 vCPUs (AMD EPYC).", "phonopy, phonon dispersion from given force constants (20 atoms): 2 s on 4 vCPUs (AMD EPYC).", "Together these used 12 vCPU-hours."]}}